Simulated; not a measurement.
{"series": "Guests making the same hops into vacancies of amorphous Ta₅₀Si₂₀N₃₀, in which only the guest changes", "guest": "Ge", "host": "amorphous Ta₅₀Si₂₀N₃₀", "what": "One Ge atom on a site of Ta, hopping into a vacancy of that site's element beside it. A real glass needn't diffuse by vacancies, which can close up, above all when it's warm.", "method": "Plane-wave PAW DFT in our DFT code, in neutral cells at the host's own lattice, with a Gaussian smearing of 0.1 eV and no vibrational terms. r²SCAN relaxed the atoms to about 0.025 eV/Å, and ran climbing-image elastic bands to 0.06, at the one k-point (¼, ¼, ¼) and without the program's default test that a top has only one unstable direction. Its energies are single points with a search for lower electronic states, on a shifted 2×2×2 mesh, with a smooth cutoff centred on 510 eV, and are extrapolated to no smearing. PBEsol and RPBE have the same structures, scaled to the host's volume in that functional, with no relaxation or search of their own, so a very low barrier can come out negative. They start from r²SCAN's state, or for a foreign guest from V to Ni afresh, with a moment on it.", "search": "The learned potential PET-MAD-S 1.6 tried 24 random vacancies, each with up to three of its nearest like atoms. 23 stayed open at both ends of a hop with a barrier, and each took its easiest such hop. r²SCAN ran 12 of them for the host's own atom, and these are among those that it confirmed. So they aren't a fair sample of all its sites, and probably favour that atom over a guest. A guest starts from that atom's band. The potential also relaxed three bowed paths for it, and r²SCAN ran the lowest that went another way, if that was about as low. Other neighbours' hops, and the vacancy's way back round the guest, weren't tried.", "definitions": "The substitution energy is that of exchanging a host atom for the guest, with both elements as reservoirs. It and the binding count from any lower state to which the host relaxed once its atom was put back (host_settled_by_eV). A vacancy's formation energy is against its own element too. The binding is positive where the guest makes the vacancy cheaper to form. The barrier is the path's top over its start. The activation over the host's own atom is the guest's barrier, less that atom's on the same hop and less the binding. An element's reference is its crystal, relaxed in each functional: diamond-type Ge; body-centred cubic Ta. A rate is (kT/h) exp(−barrier/kT), with that prefactor assumed, for a guest that is already at the start. It ignores the hop back, and so is no rate of diffusion. Neighbours lie within 0.45 Å of the sum of the two covalent radii. Charges and volumes are Bader's, and are null where the program warned of unstable basins at or beside the guest, and for Be, whose charges proved erratic. Moments are Hirshfeld's, and in a host that is otherwise no magnet a small one on the cell alone may be an artefact. atoms_near lists those within 3.6 Å of the guest, by their x, y and z from it in Å. band is at the one k-point, and gives each image's distance of the guest from its start in Å, and its energy in eV. Of the other bands, an unfinished one was usually stopped as too high, so its top is no saddle, and one to no well ends under 0.05 eV below its top. band's_warnings are the program's own codes. estimated_change_at_a_relaxed_volume_eV comes from the pressures and the bulk modulus, and isn't included in any value.", "lab_check": "This sort of host hasn't been checked. In metallic glasses, changes between guests in the main method's mean activation over the host's own atom missed those in measured activation energies of diffusion by 105% of their size.", "known_errors": "Sites differ, and one guest's barriers in one host scatter by a median 60% of their mean. A missed path leaves a barrier too high. Twice as many bowed paths from another seed moved 48 barriers by a mean of 0.000 eV (0.0% of their mean size). Going from the one k-point to the mesh moved 1309 barriers of voids and vacancies by a mean of 0.05 eV (5% of their mean size), and a 3×3×3 mesh then moved 16 voids' barriers by a mean of 0.02 eV (1% of their mean size). VASP's r²SCAN, on the same structures, differed from 23 barriers by a mean of 0.005 eV (0.5% of their mean size). The test of a top's order left 13 voids' barriers unchanged, 12 of them in metallic glasses. Three more, in trial cells of nitrides, gave no comparison, as the repeat found a lower start. No larger cell was tried.", "the_host": {"cells": "3 periodic cells with no surface, chosen from four or five for a low energy and no strong Bragg peak, though so small a cell can be partly ordered or demixed. Learned potentials quenched them from the melt (NEP89, under 1 GPa, at about 9, 30 and 100 K/ps), with springs to keep hot anions from pairing. The learned PET-MAD-S 1.6 annealed each briefly and kept whichever of 750 or more local disturbances, swaps of unlike atoms among them, lowered it, and r²SCAN relaxed it to about zero stress. Such a glass can still settle further, and a deposited film can be more porous, less pure or crystalline.", "atoms_in_a_cell": {"N": 33, "Si": 22, "Ta": 55}, "in_r²SCAN_without_spin": {"density_g_cm3": 12.28, "one_cell's_rough_bulk_modulus_GPa": 220, "states_at_the_Fermi_level_per_eV_and_atom": 0.37, "mean_Bader_charges_e": {"N": -1.72, "Si": -0.85, "Ta": 1.37}}}, "over_the_hops": {"on_Ta_sites": {"substitution_energy_eV": {"count": 4, "mean": {"r²SCAN": 2.24, "PBEsol": 2.01, "RPBE": 1.96}, "r²SCAN's_range": [1.61, 2.71], "r²SCAN's_standard_error": 0.24, "methods'_agreement_beyond_0.05_eV": {"on_each_member's_sign": {"agree": 4, "disagree": 0}, "on_each_pair's_order": {"agree": 6, "disagree": 0}}}, "binding_to_the_vacancy_eV": {"count": 3, "mean": {"r²SCAN": 0.33, "PBEsol": 0.39, "RPBE": 0.36}, "r²SCAN's_range": [0.04, 0.6], "r²SCAN's_standard_error": 0.16, "methods'_agreement_beyond_0.05_eV": {"on_each_member's_sign": {"agree": 2, "disagree": 0, "too_close_to_tell": 1}, "on_each_pair's_order": {"agree": 3, "disagree": 0}}}, "barrier_eV": {"count": 2, "mean": {"r²SCAN": 0.82, "PBEsol": 0.67, "RPBE": 0.75}, "r²SCAN's_range": [0.53, 1.11], "r²SCAN's_standard_error": 0.29, "methods'_agreement_beyond_0.05_eV": {"on_each_member's_sign": {"agree": 2, "disagree": 0}, "on_each_pair's_order": {"agree": 1, "disagree": 0}}}, "activation_over_the_host's_own_atom_eV": {"count": 1, "mean": {"r²SCAN": -1.99, "PBEsol": -2.01, "RPBE": -1.83}, "methods'_agreement_beyond_0.05_eV": {"on_each_member's_sign": {"agree": 1, "disagree": 0}}}}}, "hops": [{"hop": 1, "cell": 1, "between_sites_of": "Ta", "no_barrier": "From both sites the guest relaxed to within 1 Å of one place, so it makes no hop between them.", "doubts": ["At the start, the guest lies over 1 Å from its place in the hop of the host's own atom."], "substitution_energy_eV": {"r²SCAN": 2.71, "PBEsol": 2.43, "RPBE": 2.44}, "binding_to_the_vacancy_eV": {"r²SCAN": 0.6, "PBEsol": 0.75, "RPBE": 0.63}, "barrier_of_the_host's_own_atom_eV": {"r²SCAN": 1.83, "PBEsol": 1.65, "RPBE": 1.61}, "vacancy's_formation_energy_with_no_guest_eV": {"r²SCAN": 1.97, "PBEsol": 2.22, "RPBE": 1.62}, "in_r²SCAN": {"with_no_vacancy": {"distance_from_the_site_Å": 0.9, "neighbours": {"Si": {"count": 1, "shortest_Å": 2.43, "mean_Å": 2.43}, "Ta": {"count": 4, "shortest_Å": 2.52, "mean_Å": 2.63}}, "charge_e": -0.76, "volume_Å³": 19.3, "moment_μB": 0.0}, "at_the_start": {"neighbours": {"N": {"count": 1, "shortest_Å": 1.93, "mean_Å": 1.93}, "Ta": {"count": 4, "shortest_Å": 2.67, "mean_Å": 2.85}}, "charge_e": 0.1, "volume_Å³": 17.9, "moment_μB": 0.0, "atoms_near": "N -1.55 1.14 0.05; Ta 2.04 -0.86 -1.50; Ta 0.39 -2.54 0.81; Si 2.48 -0.79 1.34; Ta 2.41 1.64 0.34; Si -2.13 -1.40 1.62; Ta -0.83 2.84 -0.98; N 1.20 2.14 1.95; Si 0.00 -0.50 -3.25; N -2.96 -1.16 -1.25; Si -0.70 -0.41 3.39; Ta 1.06 1.84 -2.83; N 2.82 1.07 -1.89; Ta -3.58 0.26 0.09"}}}, {"hop": 2, "cell": 1, "between_sites_of": "Ta", "barrier_eV": {"r²SCAN": 0.53, "PBEsol": 0.44, "RPBE": 0.49}, "end_over_start_eV": {"r²SCAN": 0.17, "PBEsol": 0.19, "RPBE": 0.19}, "substitution_energy_eV": {"r²SCAN": 2.47, "PBEsol": 2.17, "RPBE": 2.1}, "binding_to_the_vacancy_eV": {"r²SCAN": 0.35, "PBEsol": 0.28, "RPBE": 0.36}, "activation_over_the_host's_own_atom_eV": {"r²SCAN": -1.99, "PBEsol": -2.01, "RPBE": -1.83}, "barrier_of_the_host's_own_atom_eV": {"r²SCAN": 2.17, "PBEsol": 2.18, "RPBE": 1.96}, "vacancy's_formation_energy_with_no_guest_eV": {"r²SCAN": 1.05, "PBEsol": 1.35, "RPBE": 0.87}, "log10_of_the_hop's_rate_per_s": {"100 °C": {"r²SCAN": 5.7, "PBEsol": 6.9, "RPBE": 6.3, "spread": 1.2}, "400 °C": {"r²SCAN": 9.2, "PBEsol": 9.8, "RPBE": 9.5, "spread": 0.6}}, "in_r²SCAN": {"with_no_vacancy": {"distance_from_the_site_Å": 0.2, "neighbours": {"N": {"count": 1, "shortest_Å": 2.05, "mean_Å": 2.05}, "Si": {"count": 1, "shortest_Å": 2.6, "mean_Å": 2.6}, "Ta": {"count": 6, "shortest_Å": 2.84, "mean_Å": 3.14}}, "charge_e": 0.18, "volume_Å³": 16.3, "moment_μB": 0.0}, "at_the_start": {"neighbours": {"N": {"count": 1, "shortest_Å": 2.09, "mean_Å": 2.09}, "Si": {"count": 2, "shortest_Å": 2.59, "mean_Å": 2.61}, "Ta": {"count": 3, "shortest_Å": 3.0, "mean_Å": 3.16}}, "charge_e": 0.28, "volume_Å³": 18.1, "moment_μB": 0.0, "atoms_near": "N 0.92 -1.23 1.41; Si -2.34 -0.75 0.82; Si -0.90 1.56 1.91; N -0.65 2.05 -1.61; Si -1.36 -2.32 -1.01; Ta 1.79 0.58 2.34; N 1.81 -2.16 -1.39; Ta -0.60 -1.06 2.97; Si 3.09 1.07 0.04; Ta 2.88 -1.46 0.53; Ta 1.30 2.78 -1.37; Ta -0.13 0.90 -3.29; Ta -1.52 3.17 -0.05; Ta 0.40 -2.07 -2.91"}, "at_the_top": {"neighbours": {"N": {"count": 1, "shortest_Å": 2.08, "mean_Å": 2.08}, "Si": {"count": 3, "shortest_Å": 2.44, "mean_Å": 2.6}, "Ta": {"count": 2, "shortest_Å": 2.93, "mean_Å": 3.01}}, "charge_e": 0.3, "volume_Å³": 18.2, "moment_μB": 0.0, "atoms_near": "N 1.05 1.58 -0.83; Si -0.87 -1.10 2.00; Si -2.10 1.56 0.11; Si 0.39 -2.68 -0.29; Si 0.81 1.04 2.55; Ta 0.22 2.83 0.73; Ta 1.61 0.47 -2.60; N 0.46 -1.26 -2.84; Ta -2.15 -2.57 0.14; N -0.45 1.37 -3.12; Si -2.55 -1.11 -2.04"}, "moving_most_across_the_top": "the guest", "at_the_end": {"neighbours": {"Si": {"count": 3, "shortest_Å": 2.36, "mean_Å": 2.46}, "Ta": {"count": 3, "shortest_Å": 2.65, "mean_Å": 2.89}}, "charge_e": -0.29, "volume_Å³": 18.3, "moment_μB": 0.0}, "jump_Å": 3.12, "neighbours_left_behind": 5, "other_atoms_that_moved_over_1_Å": [], "band": [[0.0, 0.0], [0.5, 0.05], [0.7, 0.18], [1.3, 0.47], [1.9, 0.58], [2.3, 0.4], [2.8, 0.17], [3.1, 0.07]], "moved_with_spin": false, "rise_in_the_cell's_pressure_from_start_to_top_GPa": -0.02, "estimated_change_at_a_relaxed_volume_eV": {"barrier": 0.0}}}, {"hop": 3, "cell": 2, "between_sites_of": "Ta", "no_barrier": "The guest hardly rests at its start, as its path rises by under 0.05 eV, on the band or in the single points.", "substitution_energy_eV": {"r²SCAN": 2.18, "PBEsol": 2.06, "RPBE": 1.94}, "binding_to_the_vacancy_eV": {"r²SCAN": 0.04, "PBEsol": 0.12, "RPBE": 0.09}, "barrier_of_the_host's_own_atom_eV": {"r²SCAN": 1.39, "PBEsol": 1.46, "RPBE": 1.3}, "vacancy's_formation_energy_with_no_guest_eV": {"r²SCAN": 1.2, "PBEsol": 1.54, "RPBE": 0.99}, "in_r²SCAN": {"with_no_vacancy": {"distance_from_the_site_Å": 0.5, "neighbours": {"N": {"count": 1, "shortest_Å": 1.95, "mean_Å": 1.95}, "Si": {"count": 2, "shortest_Å": 2.53, "mean_Å": 2.54}, "Ta": {"count": 6, "shortest_Å": 2.61, "mean_Å": 3.0}}, "charge_e": 0.22, "volume_Å³": 14.7, "moment_μB": 0.0}, "at_the_start": {"neighbours": {"N": {"count": 1, "shortest_Å": 1.97, "mean_Å": 1.97}, "Si": {"count": 3, "shortest_Å": 2.45, "mean_Å": 2.6}, "Ta": {"count": 2, "shortest_Å": 2.89, "mean_Å": 3.08}}, "charge_e": 0.47, "volume_Å³": 16.7, "moment_μB": 0.0, "atoms_near": "N 0.84 -1.62 -0.74; N -0.95 1.96 1.06; Si 0.84 -0.18 2.30; Si -1.69 -0.17 -1.99; Si 0.00 1.56 -2.24; Ta -2.66 0.96 0.60; N 2.78 0.54 -0.83; Ta 2.79 1.33 1.06; Ta -0.46 -2.58 -2.15; Ta 2.67 -1.30 -1.72"}}}, {"hop": 4, "cell": 3, "between_sites_of": "Ta", "no_binding": "The guest's places with and without the vacancy are 1.4 Å apart, so the difference between two sites might count as binding.", "doubts": ["At the start, the guest lies over 1 Å from its place in the hop of the host's own atom."], "barrier_eV": {"r²SCAN": 1.11, "PBEsol": 0.89, "RPBE": 1.01}, "end_over_start_eV": {"r²SCAN": 0.86, "PBEsol": 0.59, "RPBE": 0.8}, "substitution_energy_eV": {"r²SCAN": 1.61, "RPBE": 1.36}, "barrier_of_the_host's_own_atom_eV": {"r²SCAN": 1.68, "PBEsol": 1.61, "RPBE": 1.57}, "log10_of_the_hop's_rate_per_s": {"100 °C": {"r²SCAN": -2.1, "PBEsol": 0.9, "RPBE": -0.7, "spread": 3.0}, "400 °C": {"r²SCAN": 4.8, "PBEsol": 6.5, "RPBE": 5.6, "spread": 1.7}}, "in_r²SCAN": {"with_no_vacancy": {"distance_from_the_site_Å": 0.3, "neighbours": {"N": {"count": 2, "shortest_Å": 2.13, "mean_Å": 2.14}, "Si": {"count": 1, "shortest_Å": 2.61, "mean_Å": 2.61}, "Ta": {"count": 5, "shortest_Å": 2.7, "mean_Å": 2.9}}, "charge_e": 0.23, "volume_Å³": 15.6, "moment_μB": 0.0}, "at_the_start": {"neighbours": {"Si": {"count": 2, "shortest_Å": 2.45, "mean_Å": 2.48}, "Ta": {"count": 4, "shortest_Å": 2.64, "mean_Å": 2.84}}, "charge_e": -0.6, "volume_Å³": 20.5, "moment_μB": 0.0, "atoms_near": "Si -1.90 -0.43 -1.49; Si 2.15 -0.38 1.21; Ta -1.56 0.33 2.11; Ta 1.31 2.06 1.35; Ta 0.09 -2.05 1.96; Si -0.51 -2.87 -0.37; N 2.17 2.05 -0.65; Ta -0.12 1.44 -2.74; N 1.34 0.18 -2.96; N -0.45 2.95 -1.41; Ta 2.09 -2.61 -0.41; N -1.99 -1.72 2.34"}, "at_the_top": {"neighbours": {"Si": {"count": 3, "shortest_Å": 2.39, "mean_Å": 2.55}, "Ta": {"count": 4, "shortest_Å": 2.63, "mean_Å": 2.9}}, "charge_e": -0.42, "volume_Å³": 20.7, "moment_μB": 0.0}, "moving_most_across_the_top": "N, 2.8 Å from the guest", "at_the_end": {"neighbours": {"Si": {"count": 2, "shortest_Å": 2.4, "mean_Å": 2.47}, "Ta": {"count": 4, "shortest_Å": 2.68, "mean_Å": 2.81}}, "charge_e": -0.55, "volume_Å³": 20.3, "moment_μB": 0.0}, "jump_Å": 2.03, "neighbours_left_behind": 3, "other_atoms_that_moved_over_1_Å": ["Si 1.5", "N 1.3"], "band": [[0.0, 0.0], [0.1, 0.15], [0.1, 0.2], [0.7, 0.42], [1.3, 0.56], [1.5, 0.81], [1.8, 1.06], [1.9, 0.9], [2.0, 0.83], [2.0, 0.74]], "other_bands'_tops_eV": ["1.06"], "moved_with_spin": false, "rise_in_the_cell's_pressure_from_start_to_top_GPa": -0.1, "estimated_change_at_a_relaxed_volume_eV": {"barrier": 0.01}}}], "run_times": ["r²SCAN relaxations and elastic bands in our DFT code, for a hop into a vacancy, 4 runs (109 atoms): 32 to 40 s each on one H200.", "searches for lower electronic states, and single points in r²SCAN, PBEsol and RPBE, in our DFT code, 7 runs (109 to 110 atoms): 40 to 133 s each on one H200.", "a search for paths on the learned potential PET-MAD-S 1.6, 4 runs (109 atoms): 45 to 666 s each on 4 vCPUs (AMD EPYC).", "r²SCAN relaxations and elastic bands in our DFT code, for a hop into a vacancy, 4 runs (109 atoms): 24 to 258 s each on one H100.", "searches for lower electronic states, and single points in r²SCAN, PBEsol and RPBE, in our DFT code, 8 runs (109 to 110 atoms): 42 to 119 s each on one H100.", "r²SCAN relaxations in our DFT code, of a guest on the host's site, 4 runs (110 atoms): 228 to 835 s each on 8 vCPUs (AMD EPYC, Intel Xeon).", "r²SCAN relaxation of an element's crystal in our DFT code, 2 runs (1 to 2 atoms): 7 to 11 s each on 8 vCPUs (AMD EPYC).", "PBEsol relaxation of an element's crystal in our DFT code, 2 runs (1 to 2 atoms): 6 to 8 s each on 8 vCPUs (AMD EPYC).", "RPBE relaxation of an element's crystal in our DFT code, 2 runs (1 to 2 atoms): 7 to 9 s each on 8 vCPUs (AMD EPYC)."]}